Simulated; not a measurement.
{"formula": "SrSn(PO4)2", "space_group": "C2/c", "property": "point defect", "of": {"defect": "O vacancy", "site": ["O", "8f", 0.0513, 0.2801, 0.1012]}, "method": {"name": "HSE06 supercell at one k-point, with the atoms held where r²SCAN left them after a search in PBEsol, and corrected for its size", "program": "VASP 6.6.1, with our DFT code for the band gap and the permittivities, and pydefect 0.10.1 for the correction", "known_error": "Seven anion vacancies' levels were 0.5 eV from measured ones on average."}, "notes": ["VASP then ran HSE06 on three of the defect's structures and on the perfect cell, with the atoms held. Those are the states that were stable in r²SCAN or might become so, and the hybrid hasn't tested any other charge. The valence-band top is the perfect cell's highest level, moved by r²SCAN's step from its k-point to the true top, and the gap of 5.8 eV is HSE06's by our DFT code. These values leave out spin–orbit coupling, which hardly changes the ground state's gap.", "The remaining notes are on the crystal's structure and ground state.", "The gap in r²SCAN is typically 20 to 30% too narrow, by our tests."], "caution": "Some of these results are doubtful; see the notes after them.", "values": {"host_band_gap_eV": 5.83, "stable_charges": [2, 0], "further_charges_may_be_stable": true, "transition_levels": [{"charges": "+2/0", "above_valence_band_eV": 3.0, "below_conduction_band_eV": 2.82}]}, "structure": {"cell": {"a": 16.746, "b": 5.24, "c": 8.133, "beta": 115.98}, "sites": [["Sr", "4e", 0, 0.6796, 0.25], ["Sn", "4c", 0.25, 0.25, 0], ["P", "8f", 0.1416, 0.2383, 0.258], ["O", "8f", 0.0513, 0.2801, 0.1012], ["O", "8f", 0.1416, 0.0197, 0.8544], ["O", "8f", 0.1584, 0.459, 0.3983], ["O", "8f", 0.2209, 0.2297, 0.2127]], "relaxed_in": "r²SCAN", "starting_structure": "a measured one from the Crystallography Open Database"}, "ground_state": {"method": "r²SCAN", "program": "our DFT code", "energy_above_hull_meV_per_atom": 0, "magnetic_order": "none"}, "notes_on_the_results": {"notes": ["Charges from +2 to 0 were calculated, in a supercell of 96 atoms whose images lie 9.7 Å apart. There, at one mean-value k-point, away from Γ, VASP relaxed eight defect structures with PBEsol, and then, with r²SCAN, the best at each charge that the defect held. A relaxation stops, often at its first step in the second functional, once it is predicted to gain under 4 meV more in the first or 8 meV in the second, and that gain is counted. One that runs out of steps may have up to 50 meV left. The size correction (after Kumagai and Oba) uses a static permittivity of 6.5 to 9.5 by axis. Of three sites it is on the one that is lowest at a charge of +2, by 0.64 and 2.14 eV in PBEsol. Its other charges were started only there, and on another site its levels may differ. Of the four sites that O has, only three were calculated.", "As the Fermi level rises through the gap, the defect's charge goes from +2 to 0. (+2/0) lies 3.00 eV above the valence-band top and 2.82 eV below the conduction-band bottom. It takes more than one electron at once (negative U), and there the charge +1 lies 0.62 eV higher. No negative state was found to be stable in the gap.", "Counting from the valence-band top, the study from r²SCAN's energies, in the same gap, has (+2/0) at 2.89 eV.", "At a charge of +2, its nearest P (at first 1.51 Å away) moves about 0.9 Å outwards. At a charge of 0, its nearest P (at first 1.51 Å away) moves about 0.15 Å inwards.", "At a charge of 0 at least one starting structure didn't settle, or rearranged the whole cell, and is left out. No run was made at a negative charge, since the search stops where PBEsol shows no level of the defect's own for more electrons, so such a state isn't ruled out.", "HSE06 often makes so wide a gap too narrow, by a few tenths of an eV or, in the widest, by over 2 eV, so levels may lie further from one edge or both than is given, and one just inside the true gap may be missed."]}, "run_times": {"this_property": ["Our DFT code, r²SCAN single point (24 atoms, 36 k-points): 17 s on 4 vCPUs (AMD EPYC).", "Our DFT code, HSE06 single point (24 atoms, 16 k-points): 40 s on 16 vCPUs (AMD EPYC).", "Our DFT code, r²SCAN single point with band energies (24 atoms, 72 k-points, bands at 4 k-points): 8 s on 16 vCPUs (AMD EPYC).", "Our DFT code, r²SCAN DFPT Γ-point phonons, permittivity and Born charges with their ground state (24 atoms, 36 k-points, further k-points of its own for the field's response): 44 s on 16 vCPUs (AMD EPYC).", "pydefect, finite-size charge corrections, 10 runs: 2 to 3 s each on 4 vCPUs, summing to 29 s.", "Its runs, timed or not, include those on the perfect crystal, and the semilocal search for the defect's structures."]}}